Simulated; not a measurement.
{"formula": "C7H6N2S", "space_group": "P2_1/m", "property": "lattice thermal conductivity", "of": {"temperature_K": 600}, "method": {"name": "the phonons' Boltzmann equation with three-phonon, four-phonon and isotope scattering, and wave-like tunnelling between branches, on forces from r²SCAN+rVV10", "program": "The DFT code, phono3py 4.13 and FourPhonon 1.3, with our own scripts for the force constants", "known_error": "In our tests near 300 K, some in PBEsol, crystals that were too anharmonic for this method or had imaginary modes came out at 0.3 to 4 times the measured value."}, "notes": ["An element's sites are numbered in the order in which the structure lists them.", "Wavevectors q are in the reciprocal axes of the conventional cell.", "The remaining notes are on the crystal's structure and ground state.", "In a crystal of molecules, the gap in r²SCAN+rVV10 was typically 35 to 45% narrower than by G₀W₀ in our tests."], "caution": "Some of these results are doubtful; see the notes after them.", "values": {"conductivity_W_per_m_K": null}, "structure": {"cell": {"a": 4.79, "b": 8.565, "c": 8.032, "beta": 92.68}, "sites": [["C", "2e", 0.1696, 0.25, 0.4717], ["C", "4f", 0.2123, 0.6685, 0.9328], ["C", "4f", 0.3713, 0.5829, 0.8243], ["C", "4f", 0.4661, 0.1681, 0.2811], ["H", "4f", 0.0871, 0.6086, 1.0216], ["H", "4f", 0.22, 0.0103, 0.4188], ["H", "4f", 0.3696, 0.0435, 0.8232], ["N", "4f", 0.2845, 0.1228, 0.4008], ["S", "2e", 0.9333, 0.25, 0.6209]], "relaxed_in": "r²SCAN+rVV10", "starting_structure": "a measured one from the Crystallography Open Database"}, "ground_state": {"method": "r²SCAN+rVV10", "program": "dft", "energy_above_hull_meV_per_atom": 147, "magnetic_order": "none"}, "notes_on_the_results": {"notes": ["The conductivity isn't settled, since the calculation gives its phonons a mean width of 19.9% of their frequencies, counting none as over 100%, which is too wide for the method, whose limit is 8%. That width may be the method's error, since the crystal has stiff bonds, with phonons up to 3331 cm⁻¹, and where such bonds swing, as in a molecular ion, this method can overstate four-phonon scattering. Without four-phonon scattering, whose calculated rates are unsure once they are so high, the mean width would be 3.2%. The fitted force constants give no imaginary phonon.", "Much of the heat would pass by tunnelling between modes, which this method overestimates in a crystal of weakly bound layers, chains or molecules. The solution itself came to 1.63 W/(m K), as a mean over directions. That and the figures below may be far off, and count as no values. In our tests, crystals that were too anharmonic mostly came out at 0.4 to 0.9 times their measured conductivities, but CuI at 4 times. The force constants were fitted to the forces in 70 randomly displaced supercells, with Born charges found by perturbation theory with r²SCAN.", "By direction, the solution came to 1.07 W/(m K) along a, 2.66 along b and 1.26 along c, and its principal values are 0.21, 2.03 and 2.66. The lowest lies 41° from the normal to b and c. The lowest isn't settled, since much of it is tunnelling between modes, which this method overestimates across weakly bound layers or chains. The middle principal value, 2.03, may be too high, since 87% of it is tunnelling between modes, which this method overestimates across weakly bound chains or molecules.", "The heat capacity is 2.51 MJ/(m³ K). In displacements as large as classical thermal motion's, the cubic forces are 16% of the harmonic ones. The strongest bonds set that figure, which says little of a loosely held atom. Over all the modes, most of which carry little heat, the phonons' widths are on average 19.9% of their frequencies, and would be 3.2% without four-phonon scattering. Four-phonon collisions make 31% of the scattering of those that carry the heat.", "Half of the heat is carried by phonons below 43 cm⁻¹, and nine tenths below 140, in a spectrum that reaches 3331 and whose widest gap runs from 1651 to 3173. Half is carried by free paths of over 2.3 nm, in modes that hold 1.0% of the heat capacity. Half is carried by phonons that are faster than 2.1 km/s, and half by those that live longer than 1.3 ps. These medians follow whichever modes still carry the heat, so more scattering can raise them.", "By frequency, in steps of 50 cm⁻¹ from zero, the shares of the heat are 63, 22, 5, 0, 3 and 2%, with 5% above 300. By branch, counted from the lowest at each wavevector, the first 6 carry 21, 20, 24, 7, 6 and 3%, and the other 90 together 19%.", "These are the 8 modes with the largest shares of the heat on this mesh of 175 wavevectors, each with its number of equivalent wavevectors, its frequency, speed and lifetime, and their joint share: branch 3 at q = (0, 1/5, 1/5), ×4, 43 cm⁻¹, 4.3 km/s, 2.2 ps, 6.2%; branch 3 at q = (1/7, 1/5, 0), ×4, 48 cm⁻¹, 4.0 km/s, 1.7 ps, 4.8%; branch 2 at q = (0, 1/5, 0), ×2, 17 cm⁻¹, 2.2 km/s, 10 ps, 4.0%; branch 1 at q = (1/7, 0, 0), ×2, 19 cm⁻¹, 2.3 km/s, 4.6 ps, 2.7%; branch 3 at q = (0, 0, 1/5), ×2, 27 cm⁻¹, 3.2 km/s, 2.7 ps, 2.5%; branch 3 at q = (0, 1/5, 0), ×2, 39 cm⁻¹, 4.4 km/s, 1.4 ps, 2.2%; branch 1 at q = (1/7, 1/5, 1/5), ×4, 19 cm⁻¹, 2.0 km/s, 3.6 ps, 2.1%; branch 2 at q = (0, 1/5, 1/5), ×4, 27 cm⁻¹, 2.2 km/s, 2.2 ps, 1.6%. The modes nearest Γ also stand for the longer waves that the mesh misses, so their shares, and those of the lowest frequencies, depend on the mesh. The four-phonon rates are sampled at random, so the lifetime and share of a mode that is scattered mostly that way can be far off.", "It would be 16% higher without four-phonon scattering, the same with one isotope of each element, and the same by relaxation times. Tunnelling between modes gives 83% of it, or 1.4 W/(m K), which is left out of the shares of the heat above. Our own correction for the longest sound waves, which phono3py's mesh samples poorly, gives 2% of the conductivity. In grains of 100 nm, whose walls scatter every phonon, it is 1.62 W/(m K), or 99% as much. That includes 1.4 W/(m K) of tunnelling, which was calculated again with the walls' scattering added to the modes' widths. Of the heat in those grains, tunnelling aside, half is carried below 43 cm⁻¹ and nine tenths below 148, and the lowest three branches carry 64%. Tunnelling isn't calculated again for the mean values without four-phonon scattering and with one isotope of each element, but is held at 1.4 W/(m K).", "By the fitted force constants, the lowest optical mode at Γ is 54 cm⁻¹, moving the atoms mostly along c, with 55% of its kinetic energy on C (16% on C4 and 16% on C2), 22% on S and 19% on N; and the lowest mode of the waves that double the cell, at q = (1/2, 0, 1/2), is 28 cm⁻¹, with 58% of its kinetic energy on C (18% on C2 and 17% on C3), 21% on S and 18% on N. Under 40 cm⁻¹ the fit can be off by tens of cm⁻¹, and can hide a weak instability. A mode can be low because its atoms are heavy, so these shares needn't show which atom is held most loosely.", "At 600 K its phonons are strongly damped. Heat then also shifts their frequencies, which is left out, and can change the value by a third or more. The widths and the four-phonon share may be too high, and the conductivity too low, since the crystal has stiff bonds, with phonons up to 3331 cm⁻¹, and where such bonds swing, as in a molecular ion, this method can overstate four-phonon scattering. Hydrogen's zero-point motion is large, and its effect on the force constants is left out. In our test, r²SCAN gave LiH 1.5 times its measured conductivity, and NaH 3 times a pressed pellet's.", "In its harmonic spectrum, by frozen waves, a mode at Γ or on the zone's boundary is too soft, beside the calculation's noise, to be sure of its frequency or that it's real.", "The remaining notes are on the crystal's structure and ground state.", "Its volume ends 6% smaller than in the measured structure from which it began. The calculation leaves out thermal and zero-point expansion."]}, "run_times": {"this_property": ["Drawing of randomly displaced supercells: 4 s on 4 vCPUs (Intel Xeon).", "r²SCAN+rVV10 single point, 74 runs: from 6 s (96 atoms, 3 k-points) to 17 s (160 atoms, 4 k-points) on 16 vCPUs, summing to 13 min.", "r²SCAN DFPT permittivity and Born charges with their ground state (32 atoms, 36 k-points, further k-points of its own for the field's response): 21 s on 16 vCPUs (Intel Xeon).", "phono3py and FourPhonon, phonon Boltzmann transport with three-phonon scattering and randomly sampled four-phonon processes, after a fit of force constants to given forces (32 atoms, 175 three-phonon q-points): 8.9 min on 16 vCPUs (AMD EPYC).", "Together these used 5.8 vCPU-hours."]}}